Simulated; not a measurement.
{"formula": "MgCd3Te4", "space_group": "P-43m", "property": "core-level binding energy in X-ray photoemission", "of": {"line": "Mg 2p3/2"}, "method": {"name": "HSE06 without the valence electrons' spin–orbit coupling, with a core electron taken out of one atom in a supercell of 32 atoms, and the valence electrons relaxed (ΔSCF)", "program": "dft", "known_error": "In our tests without moments, this calculation in HSE06 missed 25 measured lines of B to Ti by 0.45 eV on average, mostly on the low side."}, "notes": ["The hole leaves the supercell charged. The DFT code adds 0.30 eV for its periodic images, with the electrons' permittivity of 6.7 that it gives in r²SCAN.", "Counted from the valence band's top, an energy tells as much of that top as of the atom's charge, and a spectrum that is counted from the Fermi level would lie higher.", "If the valence band's top is mainly of the p states of Te, spin–orbit coupling would raise it, and the energy with it, by tenths of an eV.", "The energies are the calculation's own, with no measured line to set their scale. In the supercell, the DFT code's search for a lower state of the electrons was off. Satellites, vibrations and surfaces are left out.", "The remaining notes are on the crystal's structure and ground state.", "The gap in r²SCAN+rVV10 is typically 20 to 30% too narrow, by our tests.", "With spin–orbit coupling a gap in r²SCAN+rVV10 is usually too narrow, so it needn't be nearer the real one than the gap without."], "values": {"binding_energy_from_the_valence_band_top_eV": 49.56, "counted_from": "the valence band's top"}, "structure": {"cell": {"a": 6.496}, "sites": [["Mg", "1a", 0, 0, 0], ["Cd", "3c", 0, 0.5, 0.5], ["Te", "4e", 0.2472, 0.2472, 0.2472]], "relaxed_in": "r²SCAN+rVV10", "starting_structure": "an ordered model of a disordered alloy, made by putting other elements into a structure from the Materials Project or the Crystallography Open Database and relaxing it with the learned potential PET-OMat"}, "ground_state": {"method": "r²SCAN+rVV10", "program": "dft", "energy_above_hull_meV_per_atom": 2, "magnetic_order": "none"}, "notes_on_the_results": {"notes": ["The same calculation in plain r²SCAN gives 51.18 eV. Part of that difference is the core's own, and alike in all of the element's crystals."]}, "run_times": {"this_property": ["HSE06 single point (8 atoms, 32 k-points): 16 s on 16 vCPUs (AMD EPYC).", "r²SCAN DFPT permittivity and Born charges with their ground state (8 atoms, 5×5×5 k-mesh, further k-points of its own for the field's response): 38 s on 16 vCPUs (AMD EPYC).", "pydefect, image-charge correction: 2 s on 4 vCPUs (AMD EPYC).", "HSE06 ΔSCF core-level binding energy from a ground state and a spin-polarised core-hole run (32 atoms, 2×2×2 k-mesh): 7.2 min on 32 vCPUs (AMD EPYC).", "r²SCAN+rVV10 single point (8 atoms, 32 k-points): 8 s on 4 vCPUs (AMD EPYC).", "r²SCAN single point (8 atoms, 32 k-points): 6 s on 4 vCPUs (AMD EPYC).", "r²SCAN ΔSCF core-level binding energy from a ground state and a spin-polarised core-hole run (32 atoms, 2×2×2 k-mesh): 35 s on 16 vCPUs (AMD EPYC).", "Together these used 4.2 vCPU-hours."]}}